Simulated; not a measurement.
{"formula": "Zn3Al7", "space_group": "C2/m", "property": "optical response and colour of a metal", "method": {"name": "r²SCAN", "program": "dft", "known_error": "In our tests on 21 metals, its reflectance near 633 nm missed the measured one by 4 percentage points in the median, but by 19 to 28 in copper, TiN and AuAl₂, and in an earlier test by 38 in VN."}, "notes": ["The spectrum is that of independent particles, without local fields or spin–orbit coupling. The free electrons' damping isn't calculated, but taken as 0.1 eV. The transitions between bands are smeared by 0.1 eV, and their lifetimes, which would smooth peaks and dips, are left out.", "A reflectance is a flat surface's at normal incidence, and the colour is that of its mirror reflection in daylight. They and ε are means over polarisations. The film is free-standing and has that mean ε, and the sunlight is AM1.5G. The sphere is far smaller than the wavelength, and a value for a range is a mean over photon energy. The dip is the lowest clear local minimum from 390 to 750 nm, and its place is only rough.", "The lowest plasmon is taken as the first energy at which ε₁ rises through zero with an ε₂ under 2, or under 5 if that zero is sharp. The strongest peak of energy loss can lie far higher. Over 8 eV ε₁ often grazes zero, so the plasmon can be many eV wide, and another zero could have counted. Its energy hasn't been tested against measurement."], "structure": {"cell": {"a": 14.266, "b": 3.993, "c": 5.598, "beta": 101.53}, "sites": [["Zn", "2a", 0, 0, 0], ["Zn", "4i", 0.2, 0, 0.6018], ["Al", "2c", 0, 0, 0.5], ["Al", "4i", 0.2007, 0, 0.1024], ["Al", "4i", 0.3984, 0, 0.6964], ["Al", "4i", 0.4013, 0, 0.1986]], "relaxed_in": "r²SCAN", "starting_structure": "a calculated one from the Alexandria database"}, "values": {"unscreened_plasma_energy_of_free_electrons_eV": 11.0, "least_unscreened_plasma_energy_over_polarisations_eV": 10.68, "polarisation_of_plasmon_and_onset": "none, as they are those of the mean ε", "lowest_plasmon_eV": 15.6, "interband_onset_eV": null, "reflectance_percent": {"450 nm": 88, "550 nm": 85, "633 nm": 80, "650 nm": 78}, "permittivity_at_633_nm": {"ε1": -36, "ε2": 43}, "dip_in_reflectance": {"wavelength_nm": 690, "reflectance_percent": 75}, "interband_ε2": {"0.5 eV": 104, "0.75 eV": 47, "1 eV": 21, "1.25 eV": 12, "1.5 eV": 13, "2 eV": 40, "3 eV": 8.6, "5 eV": 1.4}, "plasmonic_quality_−ε1/ε2_at_633_nm": 0.83, "colour_CIELAB": {"L*": 94, "a*": -2, "b*": -2, "C*": 3}, "sunlight_absorbed_by_an_opaque_piece_percent": 11, "daylight_through_a_10_nm_film_percent": 7, "width_of_hyperbolic_range_eV": 0.0, "absorption_of_a_small_sphere_in_water_um2_per_um3": {"400 to 700 nm": 3.7, "700 to 1350 nm": 1.2}, "mean_interband_ε2_from_800_to_2500_nm": 31}, "ground_state": {"method": "r²SCAN", "program": "dft", "energy_above_hull_meV_per_atom": 42, "magnetic_order": "none"}, "notes_on_the_results": {"notes": ["The free electrons' plasma energy is 11.00 eV (11.4 along b, 10.9 at 5° from a and 10.7 nearly perpendicular to the ab plane). With the transitions between bands, the lowest plasmon lies at 15.60 eV, where the mean ε₁ rises through zero and ε₂, with the free electrons' part, is 0.24.", "Up to 8 eV, the mean ε₂ of the transitions between bands has a local peak of 42 at 2.0 eV. It is already over 1 at 0.3 eV, the lowest energy that is looked at, so no onset is given. A clear window, in which it stays under 1 just above the plasmon, is looked for only where the plasmon lies under 5 eV.", "At 633 nm, depending on the polarisation, the reflectance runs from 78 to 83%, a contrast of 5 points.", "Between 0.5 and 5 eV, a small sphere of it in water absorbs with its most prominent peak at 1.76 eV, where its cross-section for each volume is 4.4 μm² per μm³ and ε is −18 + 28i for the polarisation that absorbs most. By 5 eV that cross-section has risen further, to 27. The sphere's plasmon needs ε₁ near −3.5 and a small ε₂."]}, "run_times": {"this_property": ["r²SCAN single point with independent-particle optics (10 atoms, 405 k-points, 80 bands, k·p interpolation between the k-points): 35 s on 16 vCPUs (Intel Xeon)."]}}